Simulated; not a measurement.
{"subject": "Diffusion of one Fe adatom on bare monoclinic ZrO₂(-111)", "series": ["Adatoms on bare monoclinic ZrO₂(-111), in which the adatom changes", "Fe adatoms on bare faces of compounds and semiconductors, in which the substrate changes"], "substrate": "The cell has Zr₃₆O₇₂ and one adatom, in 11.97 × 12.18 Å at 114°, and is 24.3 Å high. The slab was cut from the bulk crystal, with 3 trilayers, of which the lowest is held. Its back is bare. Its lattice constants are r²SCAN+rVV10's. The clean slab was relaxed in each semilocal method, also from one random shake, which found nothing lower by over 0.02 eV.", "method": {"r²SCAN+rVV10": "Plane-wave PAW in the DFT code, with a cutoff of 570 eV (the middle of a smooth one), 2 × 2 k-points centred on Γ, Gaussian smearing of 0.01 eV extrapolated to zero, and a dipole correction. Spin is collinear, with a free moment. Each site and saddle is converged to 0.03 eV/Å on DFT's own forces, and each saddle's DFT curvature along its path is negative or nearly zero, unless a doubt says otherwise. Forces had an SCF tolerance of 1e-6 eV an atom, which is looser than the default. Each energy had the default, and the program's search for lower electronic states.", "rev-vdW-DF2": "Converged in the same way in the same cell, with a cutoff of 510 eV. Its points began at r²SCAN+rVV10's, and it had no search of its own for other sites or paths.", "PBEsol": "Converged in the same way in the same cell, with a cutoff of 510 eV. r²SCAN+rVV10's points didn't give its barriers, so it had a search of its own, from those paths.", "HSE06+D3(BJ)": "Single points on r²SCAN+rVV10's structures, at 510 eV, with the search for lower electronic states. D3 has its published weights, under which its coefficients can jump along a path, so the barriers are HSE06's without it. Only each route's highest saddle was repeated.", "search": "The learned potential PET-OMat-S v1.0.0, corrected to this case's 162 r²SCAN+rVV10 points, proposed the structures. From 30 unlike places it found 15 sites and traced 35 paths between sites. Exchange with the surface's atoms isn't covered. Every energy here is DFT's, but which sites a saddle joins, and the stability of each point in other directions, rest on that corrected potential. Its last rounds also let routes stop at minima beneath the surface that lie above the lowest site, and those then count among its sites.", "left_out": "The energies have no zero-point or thermal part, and no spin–orbit coupling. The cell is neutral, and the surface has no defects but those named."}, "known_errors": ["Against 87 measured barriers on flat faces, mostly of metals, r²SCAN+rVV10's median error is 26% (0.08 eV), more often too high than too low, which misses our mark of 20%. Between cases that share an adatom or a substrate and differ by over 0.1 eV, it has the right order in 169 of 186 pairs, with a mean error of 47% of the mean difference. The measurements have errors too, and those of different laboratories sometimes differ severalfold. Only 9 of them aren't on metals (Ge(001), Si(001), TiO2(110), graphene), and there the median error is 31% (0.09 eV), or 26% in PBEsol.", "Against 26 measured adsorption energies of metal atoms, nearly all on metals, r²SCAN+rVV10's median error is 26% (0.53 eV; always guessing the measured median gives 15%), and it binds too strongly in 21. That misses our mark of 10%.", "A harder search from other starts, begun on another potential, was made for 19 random cases of this sort (4 slower ones, on the less symmetric faces above all, had not ended, and may do worse). It changed 1 of 18 barriers by over 0.03 eV (+0.12 eV), and 3 more had a value in only one of the searches. Rearranged structures are only met by chance, and it met one over 0.1 eV below the usual search's lowest in 4 of those cases. In one its lowest site was 0.1 eV (3%) lower.", "Thicker or wider slabs of this sort weren't tried with an adatom."], "meanings": "An adsorption energy is from the clean slab and the free atom, and is negative where the atom binds. A barrier for hopping is the highest saddle on the lowest route that was found from the adatom's lowest site to a copy of it, less that site's energy. A structure counts as rearranged, and not as a site, if an atom of the slab has left its place, or if the adatom lies over 2 Å below where it would touch the slab from above (by covalent radii).", "doubts": ["Some of these results are doubtful; see the notes after them."], "energies_eV": {"barrier for hopping, in the easiest direction": {"r²SCAN+rVV10": 0.834, "PBEsol": 1.42, "HSE06": 0.936}, "barrier for hopping, in any other direction": {"r²SCAN+rVV10": 0.843, "PBEsol": 1.573, "HSE06": 0.984}, "adsorption energy": {"r²SCAN+rVV10": -2.182, "PBEsol": -3.051, "HSE06+D3(BJ)": -1.819}}, "not_found": ["The barrier for hopping in the easiest direction isn't given in rev-vdW-DF2, as a further search has found a lower site in it.", "The barrier for hopping in any other direction isn't given in rev-vdW-DF2, as a further search has found a lower site in it.", "The adsorption energy isn't given in rev-vdW-DF2, as a further search has found a lower site in it."], "agreement_between_methods": ["The barrier for hopping spans 0.586 eV among these 3 methods, or 55% of their mean size.", "The adsorption energy spans 1.232 eV among these 3 methods, or 52% of their mean size.", "In HSE06 the saddle that is given here for another direction is the lower one, so there it gives the easiest direction's barrier.", "They agree on the sign of each energy that more than one of them gives."], "rates_per_second": {"about": "At 25, 100, 250 and 400 °C, for crossing one copy of that saddle from the site that its barrier counts from, by transition-state theory with no tunnelling or recrossing. Every method takes r²SCAN+rVV10's prefactors, which treat the adatom alone, on a held slab, as a quantum harmonic oscillator. The prefactors haven't been checked against measurements, and an error of 0.1 eV in a barrier changes a rate 49-fold at 25 °C and 5.6-fold at 400 °C.", "hopping, in the easiest direction": {"prefactor": "7.8e12, 7.6e12, 7.5e12, 7.4e12 (from vibrations of 4.2, 5.4 and 6.8 THz at the site, and 3.8 and 5.6 THz across the saddle)", "r²SCAN+rVV10": "6.2e-2, 4.1e1, 6.9e4, 4.2e6", "PBEsol": "7.7e-12, 5.1e-7, 1.6e-1, 1.7e2", "HSE06": "1.2e-3, 1.7e0, 7.2e3, 7.3e5", "fastest_over_slowest": "8.0e9, 8.2e7, 4.4e5, 2.4e4"}, "hopping, in any other direction": {"prefactor": "8.9e12, 8.8e12, 8.6e12, 8.6e12 (from vibrations of 4.2, 5.4 and 6.8 THz at the site, and 2.9 and 6.4 THz across the saddle)", "r²SCAN+rVV10": "5.0e-2, 3.6e1, 6.5e4, 4.2e6", "PBEsol": "2.3e-14, 5.0e-9, 6.1e-3, 1.4e1", "HSE06": "2.1e-4, 4.5e-1, 2.9e3, 3.7e5", "fastest_over_slowest": "2.2e12, 7.2e9, 1.1e7, 2.9e5"}}, "routes_in_r²SCAN+rVV10": {"barrier for hopping, in the easiest direction": "On the corrected potential the route has 5 moves, of 0.7, 1.0, 2.5, 3.8 and 1.6 Å, and advances by (0.7, 7.4) Å.", "barrier for hopping, in any other direction": "On the corrected potential the route has 9 moves, of 1.6, 1.9, 0.7, 1.9, 1.6, 2.4, 2.5, 1.0 and 0.7 Å, and advances by (5.7, -3.7) Å."}, "sites_and_saddles_in_r²SCAN+rVV10": {"lowest site": {"nearest_neighbours_A": "1 O at 1.93, 1 O at 2.04, 1 Zr at 2.68, 1 O at 2.80, 1 Zr at 2.92", "height_over_the_clean_slab's_outermost_atom_A": 0.67, "most_displaced_atom_of_the_slab": "O, by 1.09 Å, with its neighbours 1 Fe at 1.93, 1 Zr at 2.07, 1 Zr at 2.19 Å", "adatom's_Bader_charge_e": 0.37, "adatom's_Hirshfeld_moment_muB": 3.71, "cell's_moment_muB": 4.0, "highest_filled_and_lowest_empty_level_at_the_sampled_k_points_from_the_vacuum_eV": {"r²SCAN+rVV10": [-4.24, -2.94], "HSE06+D3(BJ)": [-4.36, -2.51]}, "atoms_around_the_adatom_A": "Fe 0.00 0.00 0.00; O -1.38 1.20 -0.63; O 1.51 1.21 -0.65; Zr -0.32 -2.00 -1.76; O 1.68 -1.21 -1.89; Zr 0.14 2.42 -1.62; O -2.30 -1.17 -2.45; Zr 2.79 0.51 -2.14; Zr -2.90 0.84 -1.98; O 1.16 1.55 -3.17; O -1.61 -3.46 -1.08; O -1.62 2.36 -2.87; O 0.93 -3.62 -1.60"}, "saddle of the hop in the easiest direction": {"energy_over_the_lowest_site_eV": 0.834, "nearest_neighbours_A": "1 O at 2.08, 1 O at 2.24, 1 Zr at 2.73, 1 Zr at 2.76", "height_over_the_clean_slab's_outermost_atom_A": 0.78, "most_displaced_atom_of_the_slab": "O, by 0.11 Å", "adatom's_Bader_charge_e": 0.25, "adatom's_Hirshfeld_moment_muB": 3.95, "cell's_moment_muB": 4.0, "highest_filled_and_lowest_empty_level_at_the_sampled_k_points_from_the_vacuum_eV": {"r²SCAN+rVV10": [-4.73, -3.41], "HSE06+D3(BJ)": [-4.71, -2.7]}, "adatom's_rough_share_of_the_motion_along_the_path": 0.87, "atoms_around_the_adatom_A": "Fe 0.00 0.00 0.00; O 0.14 0.91 -1.86; O -0.62 -1.43 -1.61; Zr 1.36 -0.94 -2.17; Zr -1.96 0.35 -1.92; O 0.27 3.38 -0.78; O -3.11 -1.24 -1.24; Zr 1.37 2.58 -2.21; O -2.51 2.40 -1.32; O 3.25 -1.35 -1.36; O 2.50 0.66 -2.91; Zr -1.93 -3.14 -1.68; O -0.41 -4.03 -0.78"}, "saddle of the hop in another direction": {"energy_over_the_lowest_site_eV": 0.843, "nearest_neighbours_A": "1 O at 1.94, 1 O at 2.47, 1 Zr at 2.79, 1 Zr at 2.97", "height_over_the_clean_slab's_outermost_atom_A": 1.11, "most_displaced_atom_of_the_slab": "O, by 0.26 Å", "adatom's_Bader_charge_e": 0.22, "adatom's_Hirshfeld_moment_muB": 3.98, "cell's_moment_muB": 4.0, "highest_filled_and_lowest_empty_level_at_the_sampled_k_points_from_the_vacuum_eV": {"r²SCAN+rVV10": [-4.59, -3.15], "HSE06+D3(BJ)": [-4.6, -2.67]}, "adatom's_rough_share_of_the_motion_along_the_path": 0.89, "atoms_around_the_adatom_A": "Fe 0.00 0.00 0.00; O 0.66 -0.29 -1.80; O -1.87 -0.12 -1.62; Zr -0.70 1.58 -2.20; Zr -0.79 -2.06 -1.99; O 0.78 -2.92 -1.11; O 1.32 2.06 -2.43; Zr 2.51 0.25 -2.56; O -1.30 3.58 -1.65"}, "other site 1": {"energy_over_the_lowest_site_eV": 0.16, "nearest_neighbours_A": "1 O at 1.88, 1 O at 2.67, 1 Zr at 2.92, 1 Zr at 3.17, 1 O at 3.26, 1 O at 3.49, 1 Zr at 3.50", "height_over_the_clean_slab's_outermost_atom_A": 0.99, "most_displaced_atom_of_the_slab": "O, by 0.33 Å", "adatom's_Bader_charge_e": 0.21, "adatom's_Hirshfeld_moment_muB": 3.84, "cell's_moment_muB": 4.0, "highest_filled_and_lowest_empty_level_at_the_sampled_k_points_from_the_vacuum_eV": {"r²SCAN+rVV10": [-4.45, -2.87]}, "atoms_around_the_adatom_A": "Fe 0.00 0.00 0.00; O -0.73 -1.45 -0.94; O -1.13 0.94 -2.22; Zr 0.90 1.51 -2.33; Zr -2.41 -0.67 -1.95; O 1.32 -0.49 -2.95; O 2.89 1.11 -1.62; Zr 0.33 -2.44 -2.48; O 2.16 -2.50 -1.45; O -0.26 3.30 -2.06; O -3.49 1.22 -1.44; O -1.44 -1.59 -3.45; Zr 3.37 -0.92 -2.15; Zr -2.29 2.75 -2.18"}, "other site 2": {"energy_over_the_lowest_site_eV": 0.802, "nearest_neighbours_A": "1 O at 2.07, 1 O at 2.08, 1 Zr at 2.71, 1 Zr at 2.81", "height_over_the_clean_slab's_outermost_atom_A": 1.04, "most_displaced_atom_of_the_slab": "O, by 0.17 Å", "adatom's_Bader_charge_e": 0.27, "adatom's_Hirshfeld_moment_muB": 3.98, "cell's_moment_muB": 4.0, "highest_filled_and_lowest_empty_level_at_the_sampled_k_points_from_the_vacuum_eV": {"r²SCAN+rVV10": [-4.5, -3.19]}, "atoms_around_the_adatom_A": "Fe 0.00 0.00 0.00; O -1.49 -0.06 -1.43; O 1.01 -0.25 -1.80; Zr -0.28 1.62 -2.15; Zr -0.35 -2.02 -1.93; O 1.20 -2.90 -1.05; O 1.73 2.10 -2.32; Zr 2.90 0.27 -2.47; O -0.88 3.62 -1.58; Zr -3.36 0.06 -2.47"}, "other site 3, beneath the surface": {"energy_over_the_lowest_site_eV": 1.098, "place": "beneath the surface", "nearest_neighbours_A": "1 O at 2.03, 1 O at 2.04, 1 O at 2.11, 1 O at 2.28, 1 O at 2.33, 1 O at 2.42, 1 Zr at 2.53, 1 Zr at 2.60, 2 Zr at 2.80, 1 Zr at 2.85", "height_over_the_clean_slab's_outermost_atom_A": -2.63, "most_displaced_atom_of_the_slab": "O, by 0.33 Å", "adatom's_Bader_charge_e": 0.68, "adatom's_Hirshfeld_moment_muB": 2.23, "cell's_moment_muB": 2.0, "highest_filled_and_lowest_empty_level_at_the_sampled_k_points_from_the_vacuum_eV": {"r²SCAN+rVV10": [-3.61, -2.71]}, "atoms_around_the_adatom_A": "Fe 0.00 0.00 0.00; O 0.78 1.80 -0.50; O -1.35 -1.44 0.50; O 0.34 -0.88 -1.89; O 1.76 0.13 1.44; O -0.60 0.36 2.22; O -2.10 0.52 -1.08; Zr 0.54 -1.65 1.85; Zr 0.58 2.00 1.56; Zr 1.65 0.77 -2.13; Zr -1.66 -1.51 -1.68; Zr -2.52 0.49 1.25; O 1.40 -2.55 0.21; O -1.47 2.44 0.71; Zr -1.11 2.51 -1.40; O -0.14 1.60 -3.02; O 3.42 0.65 -0.90; Zr 1.47 -2.78 -1.86; O -0.52 -3.34 -1.63; Zr 3.74 0.70 1.19; O 2.66 2.47 1.69; O 2.77 -1.14 -2.65; O -0.72 -3.45 2.18; Zr -2.57 -3.01 1.23; O 2.22 -2.33 2.66; O -3.69 -1.21 1.58"}}, "in_the_other_searches": {"PBEsol": {"lowest site": {"nearest_neighbours_A": "1 O at 1.83, 1 O at 2.00, 1 O at 2.04, 1 Zr at 2.47, 1 Zr at 2.54", "size_of_the_adatom's_moment_muB": 2.06}, "saddle of the easiest hop": {"nearest_neighbours_A": "1 O at 1.77, 1 O at 2.59, 1 Zr at 2.63, 1 Zr at 2.65", "size_of_the_adatom's_moment_muB": 2.18}}}, "clean_surface": {"band_edges_on_a_Γ_centred_2x2_mesh_from_the_vacuum_eV": {"r²SCAN+rVV10": [-6.85, -2.73], "HSE06+D3(BJ)": [-7.54, -2.34]}, "the_same_at_the_k_points_of_the_adatom's_runs,_which_can_miss_the_edges": {"r²SCAN+rVV10": [-6.85, -2.73], "HSE06+D3(BJ)": [-7.54, -2.34]}}, "free_atom": {"moment_muB": {"r²SCAN+rVV10": 4.0, "rev-vdW-DF2": 4.0, "PBEsol": 4.0, "HSE06+D3(BJ)": 4.0}}, "notes_on_the_results": {"doubts": ["The search met a structure in which the atom has gone beneath the surface, or displaced or reacted with its atoms, and which is 0.11 eV lower in PBEsol. So any barriers are those of a metastable adatom, and the barrier to that structure, which wasn't calculated, may be lower.", "In PBEsol the spin differs between a site and its saddle. The barrier assumes that it changes freely, and a crossing of the two states elsewhere on the path could lie higher.", "The methods give the adatom unlike spins at its lowest site, with 3.7 μB in r²SCAN+rVV10, 3.6 μB in rev-vdW-DF2, 2.1 μB in PBEsol and 3.8 μB in HSE06+D3(BJ)."]}, "run_times": ["r²SCAN+rVV10 relaxation of a clean slab (108 atoms): 218 s on 16 vCPUs (AMD EPYC).", "search for sites and paths on the learned potential PET-OMat-S v1.0.0 (109 atoms): 1,638 s on 16 vCPUs (AMD EPYC).", "r²SCAN+rVV10 single points that steer the search in the DFT code, 36 runs (109 atoms): 351 to 1,603 s each on 16 vCPUs (AMD EPYC, AMD EPYC 9755, Intel Xeon, Intel Xeon 6975P-C).", "search for sites and paths on the learned potential PET-OMat-S v1.0.0, corrected to the DFT points so far, 16 runs (109 atoms): 2,713 to 9,604 s each on 16 vCPUs (AMD EPYC, Intel Xeon).", "r²SCAN+rVV10 points that settle a minimum, and its search for lower states, in the DFT code, 3 runs (109 atoms): 818 to 1,881 s each on 16 vCPUs (AMD EPYC, Intel Xeon).", "r²SCAN+rVV10 points that settle a saddle, and its search for lower states, in the DFT code, 7 runs (109 atoms): 454 to 2,691 s each on 16 vCPUs (AMD EPYC, Intel Xeon).", "r²SCAN+rVV10 points that settle a minimum, and its search for lower states, in the DFT code, 2 runs (109 atoms): 68 to 72 s each on one H100.", "r²SCAN+rVV10 points that settle a saddle, and its search for lower states, in the DFT code, 4 runs (109 atoms): 66 to 88 s each on one H100.", "r²SCAN+rVV10 single points that steer the search in the DFT code (109 atoms): 15 s on one H100.", "r²SCAN+rVV10 single point of a clean slab, with the search for lower states, in the DFT code (108 atoms): 150 s on 16 vCPUs (AMD EPYC).", "r²SCAN+rVV10 states of a free atom in the DFT code (1 atoms): 213 s on 8 vCPUs (AMD EPYC).", "r²SCAN+rVV10 single point of a clean slab, for its band edges, in the DFT code (108 atoms): 8 s on one H200.", "r²SCAN+rVV10 single points for the adatom's vibrations in the DFT code, 3 runs (109 atoms): 34 to 38 s each on one H100.", "rev-vdW-DF2 relaxation of a clean slab, 2 runs (108 atoms): 67 to 206 s each on 16 vCPUs (AMD EPYC).", "rev-vdW-DF2 single point of a clean slab, with the search for lower states, in the DFT code (108 atoms): 173 s on 16 vCPUs (AMD EPYC).", "rev-vdW-DF2 states of a free atom in the DFT code (1 atoms): 270 s on 8 vCPUs (AMD EPYC).", "rev-vdW-DF2 points that settle a minimum, and its search for lower states, in the DFT code, 2 runs (109 atoms): 45 to 70 s each on one H100.", "rev-vdW-DF2 points that settle a saddle, and its search for lower states, in the DFT code, 4 runs (109 atoms): 40 to 66 s each on one H100.", "PBEsol relaxation of a clean slab, 2 runs (108 atoms): 64 to 181 s each on 16 vCPUs (AMD EPYC).", "PBEsol single point of a clean slab, with the search for lower states, in the DFT code (108 atoms): 227 s on 16 vCPUs (Intel Xeon).", "PBEsol states of a free atom in the DFT code (1 atoms): 42 s on 8 vCPUs (AMD EPYC).", "PBEsol points that settle a minimum, and its search for lower states, in the DFT code, 4 runs (109 atoms): 41 to 79 s each on one H100.", "PBEsol points that settle a saddle, and its search for lower states, in the DFT code, 14 runs (109 atoms): 46 to 175 s each on one H100.", "PBEsol single points that steer the search in the DFT code, 29 runs (109 atoms): 12 to 61 s each on one H100.", "HSE06+D3(BJ) single point of a clean slab, with the search for lower states, in the DFT code (108 atoms): 49 s on one H200.", "HSE06+D3(BJ) states of a free atom in the DFT code (1 atoms): 283 s on 8 vCPUs (Intel Xeon).", "HSE06+D3(BJ) single point of a clean slab, for its band edges, in the DFT code (108 atoms): 12 s on one H200.", "HSE06+D3(BJ) single points, with the search for lower states, in the DFT code (109 atoms): 255 s on one H100."]}